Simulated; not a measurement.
{"formula": "LiAgGa2Se4", "space_group": "I-4", "property": "band gap", "method": {"name": "HSE06, without phonons or spin–orbit coupling, but for the values that name the coupling", "program": "dft", "known_error": "In our tests on 80 compounds of Cu or Ag, HSE06 missed the measured gap by 0.35 eV on average, and was usually too narrow."}, "values": {"band_gap_eV": 2.31, "gap_type": "direct", "valence_top_at": "Γ", "conduction_bottom_at": "Γ", "least_direct_gap_eV": 2.31, "band_gap_with_spin_orbit_eV": 2.25}, "measured": ["Measured on Li0.5Ag0.5GaSe2 (alloy, I-42d): band gap 2.2 eV."], "structure": {"cell": {"a": 5.95, "c": 10.901}, "sites": [["Li", "2a", 0, 0, 0], ["Ag", "2c", 0, 0.5, 0.25], ["Ga", "2b", 0, 0, 0.5], ["Ga", "2d", 0, 0.5, 0.75], ["Se", "8g", 0.2237, 0.2567, 0.6212]], "relaxed_in": "r²SCAN", "starting_structure": "a calculated one, made by putting other elements into a structure from the Materials Project or the Crystallography Open Database and relaxing it with the learned potential PET-OMat"}, "ground_state": {"method": "r²SCAN", "program": "dft", "energy_above_hull_meV_per_atom": 0, "band_gap_eV": 1.78, "magnetic_order": "none"}, "notes_on_the_results": {"notes": ["The gap with spin–orbit coupling is HSE06's, less the 0.06 eV that the coupling takes from the gap in r²SCAN on this structure."]}, "run_times": {"this_property": ["HSE06 single point with band energies (8 atoms, 4×4×4 k-mesh, bands at 1 k-point): 22 s on 16 vCPUs (Intel Xeon).", "r²SCAN+SOC single point with band energies (8 atoms, 4×4×4 k-mesh, with a search for the band edges over many further k-points): 30 s on 16 vCPUs (Intel Xeon).", "Together these used 14 vCPU-minutes.", "Of these, the runs added for a study of the band edges with spin–orbit coupling (methods run: r²SCAN+SOC) used 8.0 vCPU-minutes.", "A calculation may also rest on runs that weren't added for it."]}}